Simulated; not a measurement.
{"formula": "CaRh4Ga6", "space_group": "P-6m2", "property": "electric field gradients and quadrupole couplings", "method": {"name": "r²SCAN", "program": "dft", "known_error": "In our tests on 74 crystals, 83 quadrupole couplings of various elements lay typically 10% from the measured ones, and within 25% four times in five, though small ones can be far off."}, "notes": ["The gradients are for atoms at rest. Vzz is the tensor's principal value of largest size. A coupling is the size of eQVzz/h, for the isotope's tabulated quadrupole moment Q (Stone, IAEA, INDC(NDS)-0833, 2021). A site's number counts its element's sites in the structure's order."], "caution": "Some of these results are doubtful; see the notes after them.", "structure": {"cell": {"a": 7.414, "c": 3.754}, "sites": [["Ca", "1a", 0, 0, 0], ["Rh", "1c", "1/3", "2/3", 0], ["Rh", "3k", 0.7966, 0.2034, 0.5], ["Ga", "3j", 0.5323, 0.4677, 0], ["Ga", "3k", 0.1925, 0.8075, 0.5]], "relaxed_in": "r²SCAN", "starting_structure": "a calculated one from the Alexandria database"}, "values": {"sites": {"Ca": {"Vzz_1e21_V_per_m2": -1.45, "asymmetry": 0.0, "isotope": "43Ca", "quadrupole_coupling_size_MHz": 1.43, "highest_NQR_line_MHz": 0.307}, "Rh1": {"Vzz_1e21_V_per_m2": 0.76, "asymmetry": 0.0}, "Rh2": {"Vzz_1e21_V_per_m2": -5.8, "asymmetry": 0.89}, "Ga1": {"Vzz_1e21_V_per_m2": -3.62, "asymmetry": 0.38, "Vzz_axis": "along c", "isotope": "69Ga", "quadrupole_coupling_size_MHz": 15.0, "highest_NQR_line_MHz": 7.66}, "Ga2": {"Vzz_1e21_V_per_m2": 5.4, "asymmetry": 0.02, "Vzz_axis": "along c", "isotope": "69Ga", "quadrupole_coupling_size_MHz": 22.3, "highest_NQR_line_MHz": 11.2}}}, "ground_state": {"method": "r²SCAN", "program": "dft", "energy_above_hull_meV_per_atom": 89, "magnetic_order": "none"}, "notes_on_the_results": {"notes": ["By Löwdin's projections, Ga1's p orbital along the axis of Vzz holds 0.71 electrons, and the two across it 0.67 each on average; Ga2's p orbital along the axis of Vzz holds 0.62 electrons, and the two across it 0.71 each on average. These counts move charge from anions to cations, so they compare only between sites with like neighbours, and to about 0.03 electron. In our tests an imbalance of under 0.2 electron followed the gradient poorly.", "At Ca, Rh1 and Rh2, a coarser mesh of k-points may change the gradient by up to a quarter, or by 0.04 × 10²¹ V/m² where it is small.", "Where the asymmetry is near 1, Vzz's sign and axis say little."]}, "run_times": {"this_property": ["r²SCAN single point with electric field gradients (11 atoms, 1,377 k-points): 9 s on 16 vCPUs (AMD EPYC).", "r²SCAN single point with electric field gradients (11 atoms, 637 k-points): 54 s on 4 vCPUs (Intel Xeon).", "r²SCAN single point (11 atoms, 637 k-points): 71 s on 4 vCPUs (Intel Xeon).", "Together these used 11 vCPU-minutes."]}}